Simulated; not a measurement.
{"material": "amorphous Ge₂₈Te₄₇S₂₅", "family": "selector and phase-change alloys", "design": {"base": "Te", "second": "Ge", "second_percent": 28, "third": "S", "third_percent": 25, "fourth": null, "fourth_percent": 0}, "nominal_atomic_percent": {"Ge": 28.0, "S": 25.0, "Te": 47.0}, "method": "One cell of this glass, which learned potentials quenched from the melt and DFT then relaxed. One cell's values scatter about the glass's. The melts were cooled under a load, which was chosen to bring six trial glasses near their measured densities. So fast a quench leaves more disorder than a real glass has, and the composition may really crystallise or unmix. VASP then calculated the cells in r²SCAN+rVV10 at one k-point, without spin. A cell counts as relaxed if no force is over 0.15 eV/Å. A learned potential proposes how the ions follow a strain or a field, and directions in which it slides are pinned. That can leave one cell's modulus a fifth too high. The moduli are Voigt's averages, an upper bound. Neighbours are counted within 0.4 Å of the sum of their covalent radii but not across four-membered rings, and their means are over the atoms. The mean bond length averages each kind of bond's median. The formation energy is from the elements' crystals and molecules, whose runs had their own cutoff and k-meshes, with no correction. The electrons' responses are plain r²SCAN's. The spectrum is of independent electrons on a finer mesh, with the empty bands raised by HSE06's shift. Tauc's line is fitted where α is 100,000 to 400,000 per cm. The index is at 1550 nm, from that spectrum alone. The index leaves out the defects' absorption, below the Tauc gap or under 0.25 eV in r²SCAN. A nearly gapless cell's index can be a fifth from the others'.", "check_against_measurements": {"summary": "Against measurements on chalcogenide films and glasses, this method's mean error, and its root-mean-square error in a change, were: density 3% low and 4% (32 cases, and 1 with no value); Young's modulus 14% low and 20% (32 cases); index 7% high and 11% (18 cases); dielectric constant κ 4% high and 24% (8 cases, and 2 with no value); Tauc gap 22% low and 29% (27 cases). Over amorphous materials of all sorts, they were 1% high and 2% for 50 bond lengths, and 1% high and 13% for 53 coordination numbers. Between like materials the Tauc gap did no better than predicting no change. There were too few cases to judge dielectric constant κ. No formation energy or thermal conductivity was compared.", "properties": {"density": {"bar": "met", "least_change_taken_as_resolved": "10%"}, "Young's modulus": {"bar": "missed, with an error in a change of 20%, against a bar of 13% and 44% for predicting no change", "least_change_taken_as_resolved": "22%"}, "refractive index": {"bar": "missed, with an error in a change of 11%, against a bar of 3.5% and 22% for predicting no change", "least_change_taken_as_resolved": "13%"}, "mean bond length": {"bar": "missed, with an error in a change of 2.7% among films, against a bar of 2% and 22% for predicting no change", "least_change_taken_as_resolved": "4%"}, "mean coordination number": {"bar": "missed, with an error in a change of 13% (15% among films), against a bar of 10% and 69% for predicting no change", "least_change_taken_as_resolved": "17%"}}, "failed": {"Tauc gap, between like materials": "an error in a change of 29%, against a bar of 9% and 24% for predicting no change"}}, "atoms_in_the_cell": {"Ge": 28, "S": 25, "Te": 47}, "density_g_per_cm3": 4.653, "youngs_modulus_gpa": 21.313, "mean_coordination": 2.56, "mean_bond_length_angstrom": 2.503, "formation_energy_ev_per_atom": -0.066, "static_dielectric_constant": 14.748, "refractive_index": 3.327, "tauc_gap_ev": 0.893, "bulk_modulus_gpa": 16.502, "shear_modulus_gpa": 8.295, "electronic_dielectric_constant": 10.006, "hse06_gap_between_levels_at_gamma_ev": 1.095, "failures": [], "structure_from_the_learned_potential": {"cubic_cell_side_angstrom": 14.654, "positions_angstrom": {"Ge": [[3.555, 13.92, 3.863], [2.65, 10.694, 5.974], [10.65, 9.882, 9.233], [10.427, 3.46, 8.606], [14.212, 2.927, 1.294], [2.387, 5.401, 10.32], [0.264, 6.221, 1.889], [1.178, 2.105, 12.073], [14.539, 9.627, 8.121], [10.826, 1.639, 5.491], [13.906, 13.292, 5.242], [1.484, 4.551, 8.174], [6.505, 13.724, 1.515], [10.571, 6.671, 7.389], [4.716, 5.561, 7.643], [3.177, 12.198, 14.25], [13.106, 8.793, 0.323], [2.481, 4.549, 14.545], [4.979, 8.941, 3.694], [13.399, 3.745, 3.618], [9.665, 3.271, 2.465], [14.462, 13.049, 2.25], [10.034, 2.243, 14.222], [13.71, 4.488, 7.412], [5.475, 5.359, 4.287], [7.374, 7.625, 5.833], [3.636, 11.292, 9.31], [5.669, 2.09, 3.114]], "S": [[3.991, 7.02, 4.274], [5.109, 4.172, 2.466], [11.142, 1.815, 1.471], [12.438, 4.221, 9.271], [14.105, 0.209, 3.478], [2.591, 6.061, 6.97], [9.448, 4.756, 7.089], [7.534, 6.161, 4.162], [8.535, 0.637, 13.705], [5.27, 4.039, 6.077], [6.298, 7.179, 7.728], [3.146, 10.245, 3.841], [4.359, 10.393, 7.368], [13.652, 5.016, 0.487], [14.198, 11.486, 3.766], [3.89, 1.433, 4.349], [10.461, 1.414, 7.786], [2.294, 6.509, 0.941], [9.515, 8.217, 6.139], [14.012, 8.183, 2.307], [0.987, 9.204, 6.211], [0.453, 5.229, 3.881], [5.625, 1.082, 1.13], [6.651, 9.586, 5.038], [1.841, 2.928, 1.258]], "Te": [[1.012, 11.613, 9.362], [13.684, 2.328, 5.855], [5.027, 9.876, 11.036], [0.839, 4.736, 12.365], [9.226, 12.11, 3.99], [4.704, 3.963, 13.458], [2.569, 9.679, 0.047], [12.221, 10.315, 7.184], [9.732, 13.291, 12.879], [6.129, 13.946, 7.514], [14.229, 7.675, 9.821], [2.258, 13.887, 1.48], [5.835, 12.71, 3.785], [2.449, 2.128, 8.081], [10.608, 7.356, 9.894], [0.275, 9.324, 13.193], [11.68, 2.672, 12.268], [2.039, 13.355, 12.22], [9.035, 3.688, 10.88], [11.519, 10.731, 1.015], [7.306, 1.45, 10.817], [8.482, 4.158, 0.306], [7.351, 7.343, 12.641], [2.173, 13.288, 6.008], [12.969, 12.842, 0.105], [5.763, 12.603, 13.922], [9.112, 13.525, 1.644], [10.967, 13.535, 5.637], [8.332, 10.695, 8.34], [0.405, 1.286, 9.703], [11.113, 5.052, 3.704], [8.075, 2.088, 4.238], [11.341, 7.021, 14.161], [4.901, 4.816, 10.166], [11.685, 10.875, 11.434], [4.28, 13.816, 9.63], [6.544, 1.886, 8.153], [10.06, 14.209, 10.265], [12.69, 13.193, 10.304], [5.908, 6.899, 0.301], [12.912, 6.658, 6.207], [3.519, 1.245, 12.794], [2.282, 7.966, 10.393], [9.4, 8.963, 13.522], [5.778, 9.524, 1.281], [7.348, 11.368, 10.807], [13.882, 1.325, 13.696]]}}, "structure_relaxed_by_dft": {"cubic_cell_side_angstrom": 14.662, "positions_angstrom": {"Ge": [[3.591, 13.963, 3.846], [2.705, 10.726, 5.915], [10.648, 9.908, 9.092], [10.371, 3.516, 8.741], [14.036, 2.65, 1.177], [2.275, 5.382, 10.338], [0.29, 6.12, 1.912], [1.326, 1.974, 11.889], [14.59, 9.648, 8.025], [10.723, 1.711, 5.585], [13.975, 13.281, 5.367], [1.39, 4.656, 8.128], [6.526, 13.724, 1.628], [10.508, 6.687, 7.39], [4.605, 5.7, 7.633], [3.218, 12.157, 14.291], [13.135, 8.76, 0.417], [2.456, 4.429, 14.566], [4.981, 8.94, 3.661], [13.417, 3.69, 3.507], [9.661, 3.3, 2.563], [14.495, 13.051, 2.333], [10.28, 2.144, 14.337], [13.622, 4.496, 7.406], [5.361, 5.377, 4.303], [7.352, 7.638, 5.817], [3.662, 11.262, 9.295], [5.627, 2.12, 3.115]], "S": [[3.913, 7.082, 4.287], [5.022, 4.2, 2.471], [11.155, 1.774, 1.719], [12.436, 4.24, 9.309], [14.224, 0.193, 3.595], [2.498, 6.275, 7.012], [9.433, 4.755, 7.121], [7.442, 6.135, 4.176], [8.712, 0.572, 13.831], [5.096, 4.094, 6.115], [6.299, 7.197, 7.736], [3.218, 10.334, 3.755], [4.324, 10.276, 7.371], [13.628, 4.932, 0.551], [14.27, 11.482, 3.839], [3.801, 1.492, 4.305], [10.299, 1.466, 7.879], [2.297, 6.417, 0.906], [9.506, 8.199, 6.044], [14.136, 8.144, 2.335], [0.995, 9.278, 6.082], [0.462, 5.174, 3.927], [5.612, 1.063, 1.149], [6.643, 9.597, 5.01], [1.77, 2.806, 1.187]], "Te": [[1.011, 11.518, 9.475], [13.523, 2.337, 5.879], [5.156, 9.806, 10.953], [0.783, 4.553, 12.381], [9.263, 12.167, 4.087], [4.689, 3.901, 13.411], [2.579, 9.63, 14.616], [12.258, 10.267, 7.039], [9.826, 13.268, 12.848], [6.324, 14.162, 7.638], [14.217, 7.688, 9.724], [2.244, 13.906, 1.45], [5.941, 12.905, 4.017], [2.499, 2.325, 7.824], [10.453, 7.425, 9.873], [0.173, 9.449, 13.239], [11.975, 2.396, 12.38], [2.115, 13.256, 12.207], [9.056, 3.949, 10.984], [11.538, 10.647, 1.252], [7.233, 1.846, 11.082], [8.667, 4.101, 0.255], [7.475, 7.421, 12.653], [2.312, 13.325, 6.063], [12.9, 12.796, 0.29], [5.825, 12.535, 14.057], [9.127, 13.551, 1.709], [10.948, 13.642, 5.744], [8.377, 10.856, 8.223], [0.56, 1.313, 9.491], [11.134, 5.064, 3.79], [7.985, 2.108, 4.312], [11.379, 6.961, 14.323], [4.848, 4.992, 10.153], [11.78, 11.06, 11.145], [4.361, 13.78, 9.645], [6.275, 2.081, 8.492], [9.737, 14.369, 10.292], [12.27, 13.311, 9.64], [6.27, 6.748, 0.383], [12.871, 6.702, 6.234], [3.668, 1.257, 12.771], [2.188, 7.944, 10.509], [9.571, 8.999, 13.537], [5.789, 9.38, 1.215], [7.352, 11.455, 10.694], [14.037, 0.523, 12.89]]}}, "run_times": ["melt and quench on a learned NEP in LAMMPS, and an anneal on PET-MAD-S 1.6, 6 runs (100 atoms): 782 to 1,679 s each on 4 vCPUs (AMD EPYC, Intel Xeon).", "r²SCAN+rVV10 relaxation in VASP, 6 runs (100 atoms): 668 to 4,033 s each on 16 vCPUs (AMD EPYC).", "r²SCAN response to a field in VASP, with no result, 2 runs: 8,132 to 12,681 s each on 16 vCPUs (AMD EPYC).", "r²SCAN+rVV10 elastic constants in VASP, 6 runs (100 atoms): 1,230 to 1,555 s each on 16 vCPUs (AMD EPYC, Intel Xeon).", "HSE06 levels in VASP, 4 runs (100 atoms): 163 to 272 s each on 16 vCPUs (AMD EPYC).", "r²SCAN optical spectrum in VASP, 4 runs (100 atoms): 901 to 1,140 s each on 16 vCPUs (AMD EPYC).", "r²SCAN response to a field in VASP, 2 runs (100 atoms): 3,683 to 4,173 s each on 16 vCPUs (AMD EPYC).", "r²SCAN+rVV10 force constants in VASP, 2 runs (100 atoms): 810 to 1,158 s each on 16 vCPUs (AMD EPYC)."]}